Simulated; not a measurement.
{"material": "amorphous Zn₀.₈Si₀.₂O₁.₂ on GaN", "family": "amorphous insulators on GaN and silicon carbide", "design": {"channel": "GaN", "host": "Zn", "guest": "Si", "share": 0.2, "nitrogen": 0}, "what": "one cell of amorphous Zn₀.₈Si₀.₂O₁.₂", "formula": "Zn48O72Si12", "method": "Quenched from the melt with the learned potential PET-MAD, which also gave the vibrations, and relaxed with its cell in r²SCAN (our DFT code). The gap with vibrations is from one snapshot, so its difference from the gap at rest is noisy. A gap is at Γ. It passes over one filled level for every 20 anions, and up to as many empty ones that are spread over fewer than ten atoms. The optical permittivity is from r²SCAN in VASP.", "check_against_measurements": {"summary": "Barriers for holes were compared with 18 photoemission values from three groups, mostly of simple oxides on GaN. A change of insulator within one group's values was 0.63 eV off, against 1.03 eV for predicting no change, but among the metal oxides alone it was hardly better than predicting no change. Barriers for electrons failed the same check (1.6 eV off, no better than no change), and oxynitrides, the interface's own dipole and the other properties are unchecked.", "properties": {"barrier for holes": {"bar": "missed, with an error in a change of 0.63 eV, where 0.5 was allowed and predicting no change gives 1.03", "least_change_taken_as_resolved": "0.65 eV"}}, "failed": {"barrier for electrons": "an error in a change of 1.63 eV, against a bar of 0.50 and 1.60 for predicting no change"}}, "known_limit": "Against 12 measured cases on GaN and SiC, ten of this method's conduction edges were within about 0.8 eV, as often high as low. MgO's was about 3 eV too low, and that of an oxide of Al and Ti 1.5 eV too high. So a change in the barrier for electrons between insulators was no better than predicting none.", "caveats": ["By our own rule, a cell is partly crystallised if its cations' strongest Bragg peak is over half a perfect crystal's. Glassy ones have 0.15 to 0.4 of it, and some lie between.", "The hybrid's gaps of these glasses can miss those of real films by about 2 eV either way. Silica's is 9.9 eV against a measured 8.9 (Afanas'ev and Stesmans, 2000), and MgO's barriers on GaN are 2.3 eV for holes and 0.1 for electrons, against a measured 1.2 and 2.8 (Supardan and colleagues, 2019)."], "quench_ps": 15.0, "partly_crystallised": false, "density_g_cm3": 4.48, "optical_permittivity_zz": 3.309, "gap_ev": {"r2scan": 2.079, "hse06": 3.351, "dielectric_dependent_pbe0": 4.608, "dielectric_dependent_pbe0_with_vibrations": 4.277}, "cations": {"Si": {"anions_around": 4.0, "median_bond_angstrom": 1.631}, "Zn": {"anions_around": 3.938, "median_bond_angstrom": 1.977}}, "largest_force_left_ev_angstrom": 0.057, "structure_from_learned_potential": {"lattice_angstrom": [[12.052, 0.0, 0.0], [0.0, 12.052, 0.0], [0.0, 0.0, 12.052]], "sites_fractional": [["Zn", 0.6812, 0.4489, 0.0635], ["Zn", 0.8061, 0.4947, 0.6116], ["Zn", 0.6354, 0.1018, 0.192], ["O", 0.9646, 0.5054, 0.1758], ["O", 0.0779, 0.8467, 0.2831], ["Si", 0.8622, 0.0225, 0.865], ["Zn", 0.4554, 0.1363, 0.7502], ["Si", 0.7645, 0.7237, 0.6878], ["Zn", 0.9918, 0.1179, 0.2906], ["O", 0.0963, 0.8366, 0.0057], ["O", 0.0771, 0.0826, 0.1531], ["Si", 0.6553, 0.4888, 0.3243], ["O", 0.9196, 0.0385, 0.7361], ["O", 0.2135, 0.8355, 0.4992], ["O", 0.8175, 0.3807, 0.0562], ["O", 0.5662, 0.4325, 0.4095], ["O", 0.1682, 0.2467, 0.9915], ["O", 0.2283, 0.5042, 0.9658], ["Zn", 0.5083, 0.2803, 0.1106], ["Zn", 0.2173, 0.6907, 0.5579], ["Si", 0.0903, 0.5174, 0.2172], ["O", 0.6097, 0.5196, 0.9413], ["Zn", 0.4991, 0.8698, 0.3385], ["O", 0.0959, 0.6147, 0.8255], ["O", 0.4773, 0.1987, 0.4799], ["Zn", 0.5611, 0.064, 0.4787], ["Zn", 0.0405, 0.9261, 0.149], ["O", 0.7428, 0.6473, 0.5758], ["O", 0.6557, 0.7944, 0.0109], ["Zn", 0.4224, 0.8661, 0.8119], ["O", 0.1875, 0.0302, 0.606], ["Zn", 0.5963, 0.6855, 0.9109], ["O", 0.6147, 0.1829, 0.0491], ["Zn", 0.2067, 0.912, 0.3443], ["Zn", 0.2504, 0.3569, 0.0659], ["Zn", 0.806, 0.6775, 0.4154], ["Zn", 0.61, 0.2755, 0.4061], ["Zn", 0.6536, 0.9832, 0.7169], ["O", 0.4949, 0.603, 0.6087], ["O", 0.2926, 0.2492, 0.3175], ["Si", 0.9533, 0.1622, 0.6864], ["Zn", 0.4428, 0.4954, 0.958], ["O", 0.6913, 0.0391, 0.5618], ["O", 0.1379, 0.0669, 0.3669], ["Zn", 0.979, 0.8359, 0.4041], ["Zn", 0.8235, 0.8045, 0.9961], ["O", 0.9775, 0.2846, 0.3118], ["O", 0.4851, 0.927, 0.0831], ["O", 0.93, 0.4625, 0.5108], ["Zn", 0.2673, 0.6209, 0.0761], ["Zn", 0.0638, 0.1293, 0.9985], ["Zn", 0.5879, 0.6783, 0.5048], ["O", 0.0246, 0.4295, 0.9124], ["Si", 0.2001, 0.9072, 0.9603], ["Zn", 0.6446, 0.166, 0.903], ["Zn", 0.917, 0.3576, 0.8212], ["O", 0.5583, 0.8284, 0.4766], ["Zn", 0.2144, 0.1315, 0.2309], ["O", 0.1238, 0.5642, 0.5553], ["O", 0.9003, 0.8392, 0.1352], ["Zn", 0.9157, 0.5016, 0.0204], ["O", 0.4059, 0.3662, 0.0398], ["O", 0.9165, 0.1079, 0.9492], ["Si", 0.4256, 0.6205, 0.7226], ["O", 0.2689, 0.9334, 0.0718], ["O", 0.605, 0.5022, 0.1964], ["Zn", 0.3648, 0.3629, 0.7411], ["O", 0.3517, 0.8931, 0.2673], ["O", 0.1224, 0.8425, 0.7032], ["Zn", 0.0135, 0.7219, 0.0917], ["Si", 0.1341, 0.9073, 0.5848], ["O", 0.1725, 0.4144, 0.1945], ["Zn", 0.8712, 0.3317, 0.4285], ["Si", 0.0215, 0.5529, 0.4658], ["O", 0.418, 0.6285, 0.0532], ["O", 0.8849, 0.8903, 0.8752], ["O", 0.0876, 0.5106, 0.3545], ["Zn", 0.6805, 0.4978, 0.7973], ["O", 0.6913, 0.9564, 0.1533], ["O", 0.6694, 0.615, 0.3705], ["O", 0.9572, 0.156, 0.5521], ["O", 0.1632, 0.0203, 0.8971], ["Zn", 0.6995, 0.2639, 0.6545], ["O", 0.2825, 0.8334, 0.8806], ["O", 0.7238, 0.8476, 0.6619], ["O", 0.476, 0.7153, 0.8058], ["O", 0.1682, 0.2997, 0.501], ["O", 0.3013, 0.6627, 0.6892], ["O", 0.3171, 0.2085, 0.7628], ["Zn", 0.5208, 0.4458, 0.5663], ["Zn", 0.1438, 0.3266, 0.3377], ["O", 0.8987, 0.7233, 0.7045], ["O", 0.1359, 0.6324, 0.16], ["Zn", 0.3353, 0.2764, 0.4758], ["Zn", 0.1785, 0.2702, 0.8415], ["Zn", 0.1974, 0.08, 0.755], ["O", 0.5706, 0.2397, 0.2542], ["O", 0.5705, 0.7784, 0.2148], ["O", 0.8563, 0.2486, 0.7272], ["Zn", 0.9303, 0.6249, 0.8261], ["Zn", 0.9569, 0.8713, 0.7159], ["O", 0.6607, 0.4254, 0.6519], ["O", 0.7296, 0.042, 0.8475], ["O", 0.1892, 0.4176, 0.7666], ["O", 0.4948, 0.9849, 0.7506], ["O", 0.3634, 0.0938, 0.1717], ["Zn", 0.817, 0.9195, 0.2509], ["O", 0.5908, 0.2172, 0.7624], ["Zn", 0.4348, 0.1595, 0.3068], ["Zn", 0.8808, 0.3629, 0.2034], ["O", 0.7445, 0.2543, 0.4947], ["Si", 0.1368, 0.4946, 0.8684], ["Zn", 0.1944, 0.7321, 0.7935], ["O", 0.0064, 0.9114, 0.5434], ["O", 0.7693, 0.4174, 0.3172], ["Zn", 0.1943, 0.4232, 0.599], ["O", 0.8477, 0.063, 0.3229], ["O", 0.7049, 0.6664, 0.7924], ["Zn", 0.5256, 0.6368, 0.1651], ["O", 0.8129, 0.8364, 0.3915], ["Zn", 0.1182, 0.1448, 0.5053], ["Si", 0.602, 0.8643, 0.1143], ["Zn", 0.7082, 0.8862, 0.5003], ["O", 0.9051, 0.6562, 0.983], ["O", 0.5415, 0.0269, 0.3261], ["Si", 0.3719, 0.9615, 0.1506], ["O", 0.0715, 0.1985, 0.7393], ["O", 0.9622, 0.6684, 0.4389], ["O", 0.3647, 0.3968, 0.5827], ["O", 0.8469, 0.4916, 0.7721], ["O", 0.4249, 0.503, 0.7931], ["Zn", 0.8166, 0.1037, 0.4732]]}, "structure_after_r2scan": {"lattice_angstrom": [[11.739, 0.078, 0.16], [0.078, 12.321, 0.064], [0.16, 0.064, 11.861]], "sites_fractional": [["Zn", 0.6732, 0.4146, 0.0451], ["Zn", 0.8081, 0.5017, 0.6166], ["Zn", 0.6654, 0.0771, 0.2611], ["O", 0.9624, 0.5113, 0.1795], ["O", 0.0796, 0.8462, 0.2964], ["Si", 0.8516, 0.0287, 0.8771], ["Zn", 0.455, 0.1559, 0.6857], ["Si", 0.7594, 0.7323, 0.6948], ["Zn", 0.9798, 0.1234, 0.2908], ["O", 0.1626, 0.7813, 0.9648], ["O", 0.0737, 0.0843, 0.1563], ["Si", 0.6542, 0.477, 0.3176], ["O", 0.9021, 0.0496, 0.743], ["O", 0.2163, 0.8364, 0.511], ["O", 0.8362, 0.3868, 0.0318], ["O", 0.5627, 0.4159, 0.4026], ["O", 0.1695, 0.2396, 0.9911], ["O", 0.2363, 0.5124, 0.9548], ["Zn", 0.5063, 0.2796, 0.1307], ["Zn", 0.2096, 0.691, 0.5651], ["Si", 0.0936, 0.5222, 0.2132], ["O", 0.6065, 0.5216, 0.9449], ["Zn", 0.4933, 0.8577, 0.3438], ["O", 0.0914, 0.6078, 0.8094], ["O", 0.4722, 0.1848, 0.5118], ["Zn", 0.5296, 0.0261, 0.5143], ["Zn", 0.0507, 0.9336, 0.1697], ["O", 0.7386, 0.6544, 0.5829], ["O", 0.6558, 0.7907, 0.0144], ["Zn", 0.448, 0.8674, 0.7507], ["O", 0.1933, 0.0308, 0.6108], ["Zn", 0.5774, 0.6851, 0.9185], ["O", 0.6292, 0.2661, 0.0219], ["Zn", 0.2037, 0.9183, 0.3605], ["Zn", 0.245, 0.3551, 0.0593], ["Zn", 0.8025, 0.6734, 0.4127], ["Zn", 0.5989, 0.2595, 0.4194], ["Zn", 0.662, 0.0142, 0.7146], ["O", 0.4755, 0.5979, 0.5912], ["O", 0.3014, 0.2409, 0.3161], ["Si", 0.9475, 0.1696, 0.6978], ["Zn", 0.4387, 0.4912, 0.9614], ["O", 0.6958, 0.0343, 0.551], ["O", 0.1308, 0.0689, 0.3718], ["Zn", 0.9782, 0.8309, 0.4225], ["Zn", 0.8215, 0.8015, 0.9926], ["O", 0.9777, 0.283, 0.3046], ["O", 0.4804, 0.9186, 0.0858], ["O", 0.9274, 0.4654, 0.5053], ["Zn", 0.2655, 0.6493, 0.0409], ["Zn", 0.0627, 0.1239, 0.9974], ["Zn", 0.5864, 0.6734, 0.5039], ["O", 0.0319, 0.4311, 0.9197], ["Si", 0.2257, 0.9026, 0.9464], ["Zn", 0.644, 0.1857, 0.896], ["Zn", 0.8915, 0.3594, 0.8674], ["O", 0.5547, 0.8218, 0.4836], ["Zn", 0.2108, 0.1324, 0.2336], ["O", 0.1244, 0.5628, 0.5558], ["O", 0.9221, 0.8469, 0.1232], ["Zn", 0.9214, 0.52, 0.0222], ["O", 0.4042, 0.3701, 0.0567], ["O", 0.9072, 0.1124, 0.9596], ["Si", 0.4217, 0.6202, 0.7168], ["O", 0.2538, 0.922, 0.0793], ["O", 0.6059, 0.4953, 0.1898], ["Zn", 0.3629, 0.3658, 0.7427], ["O", 0.3458, 0.89, 0.274], ["O", 0.1206, 0.8511, 0.7183], ["Zn", 0.0302, 0.7302, 0.0769], ["Si", 0.1365, 0.9118, 0.5971], ["O", 0.1696, 0.4136, 0.1916], ["Zn", 0.8683, 0.3386, 0.4226], ["Si", 0.0228, 0.5546, 0.4647], ["O", 0.4271, 0.6419, 0.0348], ["O", 0.8855, 0.9006, 0.8832], ["O", 0.0941, 0.5164, 0.3522], ["Zn", 0.6767, 0.5079, 0.7995], ["O", 0.6873, 0.9457, 0.1659], ["O", 0.6712, 0.5966, 0.3744], ["O", 0.953, 0.1629, 0.5604], ["O", 0.1522, 0.0074, 0.9039], ["Zn", 0.7087, 0.2786, 0.6553], ["O", 0.3276, 0.881, 0.8585], ["O", 0.7123, 0.8535, 0.6738], ["O", 0.4849, 0.717, 0.7829], ["O", 0.1641, 0.2997, 0.4966], ["O", 0.2935, 0.6676, 0.6982], ["O", 0.319, 0.2103, 0.7605], ["Zn", 0.52, 0.4465, 0.5606], ["Zn", 0.1451, 0.3273, 0.3333], ["O", 0.8979, 0.7338, 0.7037], ["O", 0.1412, 0.633, 0.1527], ["Zn", 0.336, 0.272, 0.4754], ["Zn", 0.1694, 0.2729, 0.839], ["Zn", 0.209, 0.0785, 0.7652], ["O", 0.5752, 0.2125, 0.2609], ["O", 0.5643, 0.7682, 0.2185], ["O", 0.8558, 0.2604, 0.7448], ["Zn", 0.9252, 0.623, 0.8174], ["Zn", 0.9492, 0.88, 0.7246], ["O", 0.6581, 0.4326, 0.6533], ["O", 0.7134, 0.0424, 0.8687], ["O", 0.1916, 0.4148, 0.7618], ["O", 0.492, 0.995, 0.6763], ["O", 0.3582, 0.0826, 0.1692], ["Zn", 0.8257, 0.9053, 0.2476], ["O", 0.6027, 0.1925, 0.7414], ["Zn", 0.4317, 0.1361, 0.3086], ["Zn", 0.8893, 0.3639, 0.1876], ["O", 0.7452, 0.257, 0.4939], ["Si", 0.1386, 0.4959, 0.862], ["Zn", 0.1854, 0.7349, 0.8056], ["O", 0.0059, 0.9177, 0.5537], ["O", 0.771, 0.4067, 0.3034], ["Zn", 0.1935, 0.4216, 0.5929], ["O", 0.8286, 0.0618, 0.3168], ["O", 0.7095, 0.6715, 0.806], ["Zn", 0.5305, 0.6283, 0.155], ["O", 0.8115, 0.83, 0.3909], ["Zn", 0.1174, 0.1465, 0.5133], ["Si", 0.5988, 0.8573, 0.12], ["Zn", 0.707, 0.8834, 0.5071], ["O", 0.9146, 0.6675, 0.9787], ["O", 0.5312, 0.0144, 0.3526], ["Si", 0.3633, 0.9528, 0.1527], ["O", 0.0734, 0.1889, 0.7441], ["O", 0.9617, 0.6692, 0.4432], ["O", 0.3644, 0.391, 0.5794], ["O", 0.8464, 0.4898, 0.7773], ["O", 0.4273, 0.5053, 0.789], ["Zn", 0.8183, 0.1089, 0.4789]]}, "run_times": ["r²SCAN and HSE06 on the channel's crystal in our DFT code (4 atoms): 11 s on 16 vCPUs (Intel Xeon).", "melt, quench and vibrations of the glass with PET-MAD, 6 runs (132 atoms): 2,754 to 3,947 s each on 4 vCPUs (AMD EPYC).", "r²SCAN relaxation of the glass in our DFT code, 6 runs (132 atoms): 155 to 936 s each on 16 vCPUs (AMD EPYC, Intel Xeon).", "levels of the glass in our DFT code, once with HSE06 and twice with dielectric-dependent PBE0, 6 runs (132 atoms): 481 to 1,036 s each on 16 vCPUs (AMD EPYC, Intel Xeon).", "melt and quench of the insulator on the channel with PET-MAD, 10 runs (320 atoms): 1,332 to 3,681 s each on 16 vCPUs (AMD EPYC).", "r²SCAN relaxation of the stack in our DFT code, 10 runs (410 atoms): 461 to 967 s each on 16 vCPUs (AMD EPYC, Intel Xeon)."]}